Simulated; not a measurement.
{"formula": "ReCl3", "space_group": "R-3m", "property": "relaxed structure and ground state", "method": {"name": "r²SCAN", "program": "dft", "spin_orbit_shift_from": {"band gap": "r²SCAN+SOC", "formation energy": "r²SCAN+SOC"}, "in_general": "The crystal is relaxed with density functional theory in a plane-wave PAW code, using r²SCAN, a meta-GGA functional, with spin. DFT starts from a learned potential's guess (PET-MAD or PET-OMat) where that lies near the starting structure, and from the starting structure too where the guess goes far. A few collinear magnetic orders are tried wherever a moment survives, and the relaxation keeps the starting symmetry unless such an order lowers it. All this is at 0 K, for perfectly ordered crystals, without zero-point energy, spin–orbit coupling, a Hubbard U or long-range dispersion forces."}, "structure": {"cell": {"a": 10.268, "c": 21.83}, "sites": [["Re", "18h", 0.0784, 0.9216, 0.2774], ["Cl", "18h", 0.1056, 0.8944, 0.1766], ["Cl", "18h", 0.106, 0.894, 0.3841], ["Cl", "18h", 0.1564, 0.8436, 0.7212]], "relaxed_in": "r²SCAN", "starting_structure": "a measured one from the Crystallography Open Database", "before_relaxation": {"space_group": "R-3m", "cell": {"a": 10.33, "c": 20.36}, "sites": [["Re", "18h", 0.0803, 0.9197, 0.2738], ["Cl", "18h", 0.0957, 0.9043, 0.1622], ["Cl", "18h", 0.1041, 0.8959, 0.3898], ["Cl", "18h", 0.1585, 0.8415, 0.7213]]}}, "values": {"volume_Å3_per_atom": 27.68, "density_g_per_cm3": 4.39, "formation_energy_eV_per_atom": -0.883, "cohesive_energy_eV_per_atom": 3.74, "band_gap_eV": 1.11, "least_direct_gap_eV": 1.15, "formation_energy_with_spin_orbit_eV_per_atom": -0.867, "band_gap_with_spin_orbit_eV": 1.07, "magnetic_order": "none"}, "measured": ["Measured at an unlisted temperature: a = 10.330 Å and c = 20.360 Å (Cotton and Mague, Inorganic Chemistry 3, 1402, 1964; COD 4343759). The relaxed volume is 5.9% larger. In the measured cell, the relaxed fractional coordinates put the farthest atom 0.34 Å from its measured place. One Re atom's 2 nearest Re in the measured crystal lie at a mean of 2.49 Å, and in the relaxed one the same atoms lie at a mean of 2.42 Å. Either the calculation or the measurement may be at fault, since published coordinates are often much less sure than the cell."], "notes_on_the_results": {"notes": ["Relaxed ReCl₃: space group R-3m, 24 atoms in the primitive cell, 27.68 Å³ per atom, 4.39 g/cm³", "Neighbours: Re has 5 Cl at 2.25 to 2.65 Å and 2 Re at 2.41 Å. Cl1 has 1 Re at 2.25 Å. Cl2 has 2 Re at 2.38 and 2.65 Å (104° apart). Cl3 has 2 Re at 2.41 Å (60° apart).", "The strongest bonds, judged by their lengths, form layers, and the shortest contact between those is Cl–Cl at 3.82 Å.", "DFT ends in this structure both from the starting structure and from a learned potential's guess.", "Formation energy: −0.883 eV per atom, from hcp Re (space group P6_3/mmc) and Cl₂ molecules.", "Magnetism: no moments. No lower state came from starting with parallel or opposed spins.", "Band gap (r²SCAN): 1.11 eV, indirect, from a point near k = (0.35, 0.29, 0.45) to the zone-boundary point k = (0, 0, 1.5). The least direct gap is 1.15 eV, at a point near k = (0.25, 0.5, 0.4). Here k is in the reciprocal axes of the conventional cell.", "Band gap in r²SCAN, with spin–orbit coupling: 1.07 eV, against 1.11 eV without it. With it the gap is direct, or nearly so.", "In r²SCAN the coupling raises the formation energy by 0.016 eV per atom, to −0.867."]}, "run_times": {"this_calculation": ["r²SCAN single point, 4 runs (24 atoms): from 9 s (16 k-points, light settings) to 21 s (3×3×3 k-mesh, spin-polarised) on 4 vCPUs (AMD EPYC), summing to 61 s.", "r²SCAN single point (24 atoms, 16 k-points, spin-polarised, light settings): 19 s on 16 vCPUs (AMD EPYC).", "r²SCAN relaxation, 4 runs (24 atoms): from 6 s (3×3×3 k-mesh, 4 steps) to 16 s (3×3×3 k-mesh, 8 steps) on 16 vCPUs (AMD EPYC), summing to 39 s.", "r²SCAN single point with band energies, 3 runs (24 atoms, 3×3×3 k-mesh): from 7 s (bands at 15 k-points) to 22 s (bands at 40 k-points) on 16 vCPUs, summing to 38 s.", "r²SCAN+SOC single point with band energies (24 atoms, 16 k-points, bands at 11 k-points): 17 s on 16 vCPUs (AMD EPYC).", "Together these used 34 vCPU-minutes."]}}